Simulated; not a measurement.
{"formula": "Ti8MnGa2", "space_group": "Immm", "property": "orbital make-up of the electronic states", "method": {"name": "r²SCAN, with Löwdin's projections of the states", "program": "our DFT code", "known_error": "In our tests on 61 crystals, our DFT code and VASP agreed within 0.05 eV on a centre and 1 point on a share nine times in ten, but another choice of orbitals often changes a share by 10 to 60% of itself, and typically moves a centre by 0.1 eV, or by 0.3 for an early metal's d and 0.7 for a metal's p."}, "notes": ["Our DFT code projects the states on free atoms' orbitals, made orthogonal by Löwdin's method, and our own script averages over energy, so counts and shares are approximate.", "A shell's centre is the mean energy of the middle 80% of its filled states, over all its element's atoms, and its marks are the means around their 10% and 90% points. Its count includes its share of the bonds, so a formally empty shell has one too.", "Energies are from the Fermi level, and states are counted down to −12 eV, or −17 for Ti 3d, Ga 4s and Ga 4p. A shell may have gaps between its marks, so its centre is a mean and needn't be a level. Weight in a distant band can pull a mark far out, and the centre too.", "Densities of states are of both spins, and are converged to about 5%, except beside narrow peaks and in dips. Those at the Fermi level are averaged over about 0.1 eV, so beside a steep edge they take in its tail.", "The rest of the states lies in shells that aren't named, such as most elements' outer s, or in no orbital, as between the atoms. Most metals' empty p shells aren't projected on, so their neighbours' counts and shares take in part of that weight.", "The remaining notes are on the crystal's structure and ground state.", "r²SCAN can give a metal moments that are too large, or that the real one lacks, and can choose the wrong order."], "caution": "The crystal's structure or ground state is in some doubt; see the notes after the results.", "structure": {"cell": {"a": 4.562, "b": 6.015, "c": 13.001}, "sites": [["Ti", "4g", 0, 0.2621, 0], ["Ti", "4i", 0, 0, 0.1775], ["Ti", "8l", 0, 0.2339, 0.3685], ["Mn", "2b", 0, 0.5, 0.5], ["Ga", "4j", 0.5, 0, 0.3128]], "relaxed_in": "r²SCAN", "starting_structure": "a calculated one from the Alexandria database"}, "values": {"filled_shells": {"Ti 3d": {"electrons_per_atom": 2.9, "centre_eV": -1.45, "lower_mark_eV": -3.2, "upper_mark_eV": -0.4}, "Mn 3d": {"electrons_per_atom": 6.0, "centre_eV": -2.03, "lower_mark_eV": -2.7, "upper_mark_eV": -0.9}, "Ga 4s": {"electrons_per_atom": 1.2, "centre_eV": -6.92, "lower_mark_eV": -8.0, "upper_mark_eV": -4.1}, "Ga 4p": {"electrons_per_atom": 2.8, "centre_eV": -2.47, "lower_mark_eV": -4.2, "upper_mark_eV": -1.0}}, "states_at_the_fermi_level_per_eV_per_atom": 0.59, "mean_states_per_eV_per_atom_in_ranges_from_the_fermi_level": {"−1.5 to 0 eV": 1.04, "−0.3 to 0 eV": 0.69, "0 to 0.3 eV": 0.68, "0 to 1.5 eV": 0.98}, "shares_at_the_fermi_level_percent": {"Ti 3d": 83, "Mn 3d": 4, "Ga 4p": 4, "the rest": 8}, "states_at_the_fermi_level_per_eV_per_atom_of_its_element": {"Ti 3d": 0.68, "Mn 3d": 0.26, "Ga 4s": 0.006, "Ga 4p": 0.13}}, "ground_state": {"method": "r²SCAN", "program": "our DFT code", "energy_above_hull_meV_per_atom": 38, "magnetic_order": "antiferromagnetic"}, "notes_on_the_results": {"notes": ["Within 1.5 eV of the Fermi level the density of states, per eV and atom and averaged over about 0.1 eV, is highest (1.31) at −0.65 eV. It stays above half of that from −2.78 to −0.12 eV, which reaches beyond those 1.5 eV. Within 1.5 eV of the Fermi level it is lowest (0.59) at the Fermi level.", "The remaining notes are on the crystal's structure and ground state.", "In its magnetic order, a distortion shifts atoms by up to 0.03 Å, which is averaged out in the structure that is given."]}, "run_times": {"this_property": ["Our DFT code, r²SCAN single point with density of states (22 atoms, 8×8×8 k-mesh, 15×15×15 k-mesh for the density of states, spin-polarised): 9.0 min on 16 vCPUs (AMD EPYC)."]}}